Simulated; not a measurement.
{"formula": "InSb2Te4", "space_group": "Cmcm", "property": "relaxed structure and formation energy", "method": {"name": "r²SCAN+rVV10", "program": "dft"}, "notes": ["A learned potential took the relaxation's first steps, and DFT finished it. No distortion of lower symmetry was looked for, except any that an order of spins or orbitals brings, so the crystal may be unstable against one.", "The values with spin–orbit coupling rest on a further run, with no atom moved. All the others leave it out.", "The hull is built from a list of measured and predicted phases of these elements, in the same method. Most of those were relaxed by a learned potential and then loosely by DFT, which in a few left the potential's cell as it was.", "The states at the Fermi level are averaged over about 0.1 eV.", "A label such as Te1 counts that element's sites, in the structure's order.", "The formation energy is relative to fcc In, rhombohedral Sb and trigonal Te."], "caution": "Some of these results are doubtful; see the notes after them.", "structure": {"cell": {"a": 4.233, "b": 14.183, "c": 14.919}, "sites": [["In", "4c", 0, 0.0981, 0.25], ["Sb", "8f", 0, 0.3604, 0.062], ["Te", "4a", 0, 0, 0], ["Te", "4c", 0, 0.4534, 0.25], ["Te", "8f", 0, 0.2782, 0.625]], "relaxed_in": "r²SCAN+rVV10", "before_relaxation": {"source": "a calculated one from the Alexandria database", "space_group": "Cmcm", "cell": {"a": 4.277, "b": 14.431, "c": 15.083}, "sites": [["In", "4c", 0, 0.0963, 0.25], ["Sb", "8f", 0, 0.3605, 0.0618], ["Te", "4a", 0, 0, 0], ["Te", "4c", 0, 0.4524, 0.25], ["Te", "8f", 0, 0.277, 0.6238]]}}, "values": {"formation_energy_eV_per_atom": -0.124, "energy_above_hull_meV_per_atom": 103, "cohesive_energy_eV_per_atom": 2.73, "band_gap_eV": 0.0, "states_at_fermi_level_per_eV_per_atom": 0.38, "unenhanced_sommerfeld_coefficient_mJ_per_K2_per_mol_of_atoms": 0.9, "density_g_per_cm3": 6.44, "volume_Å3_per_atom": 31.99, "magnetic_order": "none", "formation_energy_with_spin_orbit_eV_per_atom": -0.119, "band_gap_with_spin_orbit_eV": 0.0, "states_at_fermi_level_with_spin_orbit_per_eV_per_atom": 0.4, "dimensions_of_bonding": 3, "is_polar": false, "nearest_neighbours_Å": {"In–Te": 2.95, "Sb–Te": 3.02}, "neighbours": {"In": "6 Te (2 at 2.95 and 4 at 3.32 Å, the nearest two 92° apart) [2 more Te at 3.98 Å]", "Sb": "6 Te (1 at 3.02, 4 at 3.04 and 1 at 3.10 Å) [SbTe₆ octahedron]", "Te1": "4 Sb at 3.04 Å", "Te2": "2 In at 2.95 Å and 2 Sb at 3.10 Å", "Te3": "3 Sb (1 at 3.02 and 2 at 3.04 Å) and 2 In at 3.32 Å"}, "lowest_mixture_of_other_formulas": [{"formula": "Sb8Te9", "space_group": "R-3m", "share_of_atoms": 0.405, "formation_energy_eV_per_atom": -0.115}, {"formula": "In2Te3", "space_group": "Cc", "share_of_atoms": 0.357, "formation_energy_eV_per_atom": -0.42, "structure_is_from": "our own calculations"}, {"formula": "Sb2Te3", "space_group": "R-3m", "share_of_atoms": 0.238, "formation_energy_eV_per_atom": -0.128, "structure_is_from": "the Materials Project"}], "energy_above_that_mixture_meV_per_atom": 103}, "notes_on_the_results": {"notes": ["Through its 6 Te, In shares faces with 2 In, edges with 2 Sb, and corners with 12 Sb. Through its 6 Te, Sb shares edges with 1 In and 5 Sb, and corners with 6 In and 3 Sb (Sb–Te–Sb 130 to 180°).", "Another structure of this formula, one from Alexandria in space group R-3m, lies 67 meV per atom below the crystal. That structure has a formation energy of −0.190 eV per atom and 31.8 Å³ per atom, and is listed with 7 atoms in its primitive cell. On its own mesh of k-points, that structure's gap is zero in r²SCAN+rVV10.", "No moments survive from a start with parallel spins."], "on_the_method": {"known_error": "On compounds with a large volume per atom in our tests, it missed measured formation enthalpies by 0.06 eV per atom and volumes by 1.7% on average. Its competing phases and elements may have used any of our builds. Put on one zero, their energies agreed within 0.13 meV per atom in nine of ten, but about one magnetic run in fifty ended in another state."}}, "run_times": {"relaxation_and_ground_state": ["The learned potential PET-MAD, first guess at the structure, which DFT may not use (14 atoms): 15 s on 4 vCPUs (Intel Xeon).", "r²SCAN+rVV10 single point, 2 runs (14 atoms): 17 s (80 k-points, light settings) and 29 s (24 k-points, spin-polarised) on 4 vCPUs (AMD EPYC).", "r²SCAN+rVV10 single point, 2 runs (14 atoms): 13 s (80 k-points, spin-polarised, light settings) and 14 s (192 k-points) on 16 vCPUs (AMD EPYC).", "r²SCAN+rVV10 relaxation (14 atoms, 96 k-points, 6 steps): 20 s on 16 vCPUs (AMD EPYC).", "r²SCAN+rVV10 single point with band energies (14 atoms, 96 k-points, bands at 130 k-points): 20 s on 16 vCPUs (AMD EPYC).", "r²SCAN+rVV10 single point with density of states (14 atoms, 40 k-points, 320-point k-mesh for the density of states): 13 s on 16 vCPUs (AMD EPYC).", "r²SCAN+rVV10+SOC single point with density of states (14 atoms, 40 k-points, 320-point k-mesh for the density of states): 48 s on 16 vCPUs (AMD EPYC).", "Together these used 38 vCPU-minutes."]}}